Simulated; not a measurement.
{"formula": "Al2O3", "space_group": "C2/c", "property": "band gap under pressure", "method": {"name": "r²SCAN, from cells of slightly less and more volume with the shape and atoms relaxed, at 0 K", "program": "dft", "known_error": "In our tests of r²SCAN on nine mostly stiff crystals without moments, the gap's dE/d ln V was on average 1.0 eV from the measured one and its dE/dP 7 meV per GPa, though a soft crystal's error per GPa can be many times that."}, "notes": ["The remaining notes are on the crystal's structure and ground state.", "The gap in r²SCAN is typically 20 to 30% too narrow, by our tests."], "structure": {"cell": {"a": 7.93, "b": 7.917, "c": 12.293, "beta": 107.69}, "sites": [["Al", "4a", 0, 0, 0], ["Al", "4e", 0, 0.1242, 0.25], ["Al", "8f", 0.0892, 0.2595, 0.6599], ["Al", "8f", 0.1652, 0.4864, 0.3421], ["Al", "8f", 0.1725, 0.3646, 0.0825], ["O", "8f", 0.0047, 0.238, 0.9951], ["O", "8f", 0.0791, 0.4983, 0.6695], ["O", "8f", 0.0909, 0.0128, 0.6637], ["O", "8f", 0.1505, 0.2659, 0.8251], ["O", "8f", 0.1733, 0.2571, 0.3239], ["O", "8f", 0.2405, 0.0085, 0.0042]], "relaxed_in": "r²SCAN", "starting_structure": "a calculated one from the Alexandria database"}, "values": {"gap_slope_with_pressure_meV_per_GPa": 47.8, "gap_slope_with_log_volume_eV": -10.3, "least_direct_gap_slope_with_log_volume_eV": null, "hydrostatic_bulk_modulus_GPa": 216}, "measured": ["Measured on Al2O3 (sapphire, R-3c): bulk modulus 252 GPa (298 K).", "Measured on Al2O3 (corundum, R-3c): bulk modulus 251 GPa (adiabatic).", "Measured on Al2O3 (phase not stated): bulk modulus 250 GPa (298 K, adiabatic)."], "ground_state": {"method": "r²SCAN", "program": "dft", "energy_above_hull_meV_per_atom": 44, "band_gap_eV": 5.26, "magnetic_order": "none"}, "notes_on_the_results": {"notes": ["With 2% less and more volume (steps of 0.02 in ln V), and the shape and atoms relaxed, the pressure changes by +4.49 and −4.15 GPa, which is a bulk modulus of 216 GPa. Each 1% of volume changes a by 0.31%, b by 0.30% and c by 0.40%, and the angles too.", "The r²SCAN gap changes by +209 meV when squeezed and by −204 meV when stretched, so dE/d ln V is −10.32 eV and dE/dP is 47.8 meV per GPa.", "The least direct gap is given no slope, since the cell folds the bands of a smaller one.", "The remaining notes are on the crystal's structure and ground state.", "The crystal lies 44 meV per atom above another structure of this formula, a measured one (COD 2300448) in space group R-3c."]}, "run_times": {"this_property": ["r²SCAN relaxation in a fixed cell, 7 runs (40 atoms, 120 k-points): from 15 s (1 step) to 76 s (4 steps) on 16 vCPUs, summing to 3.6 min.", "r²SCAN single point with band energies, 3 runs (40 atoms, 24 k-points): from 7 s (bands at 26 k-points) to 10 s (bands at 32 k-points) on 16 vCPUs (AMD EPYC), summing to 24 s.", "Together these used 64 vCPU-minutes."]}}